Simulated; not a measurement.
{"fragment": "CH3C(CH3)NCCH2", "formula": "C5H8N", "face": "η₂-CuAl(001)", "about": "Part of a network of reactions for the thermal atomic layer deposition of CuAl on itself. The slab was cut from the crystal at rev-vdW-DF2's lattice (a = 12.064, b = 4.085, c = 6.914 Å), and is 11.3 Å thick, with its lowest 70% of atoms held and Al and Cu outermost. That cell is monoclinic, with β = 124.9°. In rev-vdW-DF2 it had the lowest surface energy of 43 endings of 6 low-index faces that aren't polar, each in its smallest cell, at chemical potentials midway between those of the film's equilibria with its two neighbouring solids. In rev-vdW-DF2's tests of this slab with Cl, CO and an adatom, a finer k-mesh than the energies' moved an energy of adsorption by up to 0.02 eV (1.6%), a wider cell (where the site was the same) by 0.01 eV (1.1%), and more held layers by 0.05 eV (3.6%), where the percentages are of those energies' mean size. The film is taken to be this form of the crystal, though it may grow in another, or be amorphous.", "method": "Plane-wave PAW DFT. rev-vdW-DF2 made the structures and vibrations, from starts that learned potentials proposed, and r²SCAN+rVV10, optB88-vdW and RPBE are single points on those structures. optB88-vdW is close kin to rev-vdW-DF2, so their agreement shows little, and RPBE has no dispersion, so it binds large fragments too weakly. A star marks what is adsorbed. Each fragment is alone in its cell on a clean face, where a film that grows is crowded and rough. Energies are electronic, with no zero-point energy unless they say so. The slab is Al60Cu55, with its lowest 80 atoms held, in a cell of 1.23 nm² by 30 Å, with a dipole correction. Its k-mesh is 2×2 shifted for structures and 3×3 shifted for energies, which are extrapolated from a Gaussian smearing of 0.2 eV. Each energy had a search for lower electronic states. rev-vdW-DF2's also tested for a magnet, and the other methods have spin only where it found one. Free molecules and solids were relaxed in rev-vdW-DF2 too, in cells and meshes of their own, and each method has one cutoff for them and the slab. Atoms count as bonded within 1.22 times the sum of their covalent radii plus 0.1 Å, and hollows of different stacking aren't told apart. Wavenumbers are with the slab held still, so by the reduced mass the stretch of a bond to one of its atoms is too low, by up to about half where that atom is much the lighter.", "search": "The learned potential PET-MAD relaxed 112 starts, which were made by docking it at random sites. It then tried 96 changes to the lowest. Another learned potential relaxed 144 more starts. DFT relaxed 5 of the proposed structures.", "known_errors": ["Against 9 binding energies of H, O and small molecules on Ru, Rh and Ir, derived from measurements, the mean absolute error was 0.33 eV (29% of the mean size) in rev-vdW-DF2, 0.49 (43%) in r²SCAN+rVV10, 0.33 (29%) in optB88-vdW and 0.29 (25%) in RPBE. In rev-vdW-DF2, all of them were too strong. RPBE's error is mostly that of NH₃ and two alkanes, which it binds too weakly or not at all. In rev-vdW-DF2, 7 differences between them of over 0.2 eV (0.61 on average) were 25% off, and 100% had the right sign. So rev-vdW-DF2 missed our pass mark (0.2 eV and 25%, with differences under 50% off and 85% right in sign). Trends between faces are barely tested. No measured case had a halogen, a precursor or a large ligand, or was on Mo or a compound.", "A random 75 early fragments were searched again, about three times as hard and from another seed. In rev-vdW-DF2 that found a state over 0.1 eV lower (3% of a mean formation energy) in 6 of them, by at most 0.8 eV. The larger ones among them had had about 50 to 65 starts on PET-MAD, where later ones have 112."], "formation_energy_eV": {"reaction": "5 CH4(g) + NH3(g) → CH3C(CH3)NCCH2* + 7.5 H2(g)", "rev-vdW-DF2": 4.41, "r²SCAN+rVV10": 5.11, "optB88-vdW": 4.18, "RPBE": 6.09, "range": "1.91 eV, 39% of their mean size (0.93 eV without RPBE)", "signs": "agree"}, "in_rev-vdW-DF2": {"bonded": "C to 1 Al; N to 1 Al", "bonds_to_the_slab_Å": {"C4–Al(s)": [2.03], "N5–Al(s)": [2.06]}, "own_bonds_Å": {"C1–C4": 1.34, "C4–N5": 1.44, "N5–C6": 1.3, "C6–C7": 1.5, "C6–C11": 1.49}, "bader_charge_e": -0.9, "bader_charges_e": {"C1": -0.07, "C4": -0.28, "N5": -1.37, "C6": 0.62, "C7": 0.01, "C11": -0.0}, "work_function_eV": {"clean": 4.09, "with_it": 3.32}, "largest_move_of_a_slab_atom_Å": 0.42, "poses_and_their_eV_above_it_on_the_structures_mesh": [["C to 1 Al; N to 1 Al", 0.0], ["C to 1 Al; N to 1 Al", 0.06], ["C to 1 Al (×2); N to 1 Al", 0.08], ["C to 1 Al (×2); C to 2 Al and 1 Cu; N to 1 Al", 0.12]], "structure_Å": "C1 0.00 0.00 2.71; H2 0.60 -0.91 2.66; H3 0.27 0.73 3.47; C4 -1.00 0.20 1.83; N5 -1.74 1.44 1.91; C6 -2.60 1.64 2.87; C7 -2.93 0.60 3.90; H8 -3.99 0.70 4.18; H9 -2.33 0.76 4.81; H10 -2.73 -0.41 3.53; C11 -3.33 2.94 2.98; H12 -2.91 3.72 2.33; H13 -4.39 2.80 2.73; H14 -3.29 3.28 4.03; Al(s) -1.38 -0.98 0.22; Al(s) -1.57 2.51 0.16"}, "run_times": ["a search for a fragment's poses with the learned potential PET-MAD (129 atoms): 1,140 s on 16 vCPUs (AMD EPYC).", "relaxations with a learned potential, and not DFT (129 atoms): 37 s on one shared H100.", "rev-vdW-DF2 relaxation of a slab, 6 runs (115 to 129 atoms): 109 to 470 s each on 16 vCPUs (AMD EPYC, Intel Xeon).", "rev-vdW-DF2 single point on a slab, with a search for lower electronic states, 4 runs (115 to 129 atoms): 36 to 521 s each on 16 vCPUs (AMD EPYC, Intel Xeon).", "r²SCAN+rVV10 single point on a slab, with a search for lower electronic states, 2 runs (115 to 129 atoms): 228 to 966 s each on 16 vCPUs (AMD EPYC, Intel Xeon).", "optB88-vdW single point on a slab, with a search for lower electronic states, 2 runs (115 to 129 atoms): 91 to 135 s each on 16 vCPUs (Intel Xeon).", "RPBE single point on a slab, with a search for lower electronic states, 2 runs (115 to 129 atoms): 82 to 85 s each on 16 vCPUs (AMD EPYC, Intel Xeon).", "rev-vdW-DF2 force constants of an adsorbate by finite differences in the DFT code, 3 runs (129 atoms): 678 to 990 s each on 16 vCPUs (AMD EPYC, Intel Xeon)."]}